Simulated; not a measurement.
{"formula": "Ca4Ir3", "space_group": "C2/c", "property": "Mössbauer parameters", "of": {"nucleus": "193Ir"}, "method": {"name": "r²SCAN", "program": "dft", "known_error": "These runs use's own PAW data, which differ from the ground state's."}, "notes": ["Spin–orbit coupling is left out, which can move the gradients at and beside Ir. In our tests it moved some heavy elements' by next to nothing, and Bi's in Bi₂Se₃ by over half.", "Where the asymmetry is near 1, the signs and Vzz's axis say little."], "values": {"sites": {"Ir1": {"isomer_shift_mm_per_s": 1.92, "quadrupole_splitting_mm_per_s": 3.08, "Vzz_1e21_V_per_m2": 18.0, "asymmetry": 0.84, "Vzz_axis": "at 87° to its shortest bond (to Ir)"}, "Ir2": {"isomer_shift_mm_per_s": 2.42, "quadrupole_splitting_mm_per_s": -1.66, "Vzz_1e21_V_per_m2": -9.65, "asymmetry": 0.85, "Vzz_axis": "at 78° to its shortest bond (to Ir)"}}, "mean_isomer_shift_mm_per_s": 2.25}, "structure": {"cell": {"a": 9.291, "b": 6.875, "c": 11.282, "beta": 105.04}, "sites": [["Ca", "8f", 0.0464, 0.2437, 0.4811], ["Ca", "8f", 0.2054, 0.4347, 0.7821], ["Ir", "4e", 0, 0.9366, 0.25], ["Ir", "8f", 0.2111, 0.1052, 0.9332]], "relaxed_in": "r²SCAN", "starting_structure": "a guess, made by putting other elements into another crystal's structure, and relaxing or resizing it with learned potentials"}, "ground_state": {"method": "r²SCAN", "program": "dft", "energy_above_hull_meV_per_atom": 0, "magnetic_order": "none"}, "notes_on_the_results": {"notes": ["The parameters are for atoms at rest. Velocities are for the γ ray of 73 keV. The splitting has the sign of eQVzz, for the ground level's tabulated quadrupole moment Q of +751 mb (Stone, IAEA, INDC(NDS)-0833, 2021). A site's number counts its element's sites in the structure's order.", "By Löwdin's projections in the DFT code, Ir1's d orbitals hold 8.09 electrons, and dxy + dx²−y² − (dxz + dyz)/2 − dz² is −0.20, with z along the axis of Vzz; Ir2's d orbitals hold 8.13 electrons, and dxy + dx²−y² − (dxz + dyz)/2 − dz² is −0.17, with z along the axis of Vzz. These counts move charge from anions to cations, so they compare only between sites with like neighbours, and to about 0.03 electron. A positive imbalance makes Vzz more positive, but uneven p orbitals, which aren't counted, often outweigh it.", "The isomer shift is against Ir metal, from the density at the nucleus by a straight line that is fitted to the measured shifts of 7 sites. So few sites make the known error itself unsure, and five of them are complex ions, which we calculated in salts of our own choice."]}, "run_times": {"this_property": ["r²SCAN single point with electric field gradients (14 atoms, 605 k-points): 44 s on 16 vCPUs (Intel Xeon).", "r²SCAN single point with electric field gradients on a coarser k-mesh as a check (14 atoms, 300 k-points): 2.6 min on 4 vCPUs (Intel Xeon).", "r²SCAN single point (14 atoms, 300 k-points): 27 s on 16 vCPUs (AMD EPYC).", "Together these used 29 vCPU-minutes."]}}